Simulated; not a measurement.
{"material": "AlN with In on 50% of the cation sites, stress-free", "series": ["AlN with 24 X on cation sites, in a cell of 48 formula units, stress-free: the element X changes", "AlN with n In on cation sites, in a cell of 48 formula units, stress-free: the number n changes"], "method": "Plane-wave PAW DFT in our DFT code, with static nuclei, in a neutral periodic cell of 48 formula units, Al24In24N48. Structures were searched with the learned potential PET-MAD, which also proposed the steps, and relaxed on r²SCAN+rVV10's forces at the k-point (¼, ¼, ¼). Values in r²SCAN, PBEsol and LDA are each relaxed again in that functional, on its own lattice, and HSE06's are single points on the r²SCAN+rVV10 structures. Energies, gaps and charges are taken on four k-points that include Γ, after a search for lower electronic states, which also tries spin in the main method, and in the others if the gap is narrow. A gap is between the last filled and the first empty level there, a defect's included. The smooth cutoff is centred at 570 eV, or 510 eV in HSE06. The cell's size and c/a are free, and it keeps its hexagonal shape. The cations are in one fixed quasi-random arrangement. Coordinations are Hoppe's effective ones, with their weighted bond lengths. The dopants' and vacancies' sites aren't searched again in the reversed state, so it can differ in energy. Uniform reversal is a climbing elastic band on which the columns of atoms along c are held in step. The atoms are otherwise free. A barrier is its top over the starting state. That top wasn't tested for a second unstable direction, so a lower way may lie beside it. The polarisation is half the charge that a reversal moves along c, by Berry phases. Those phases, and the images' and the reversed state's energies, are at (¼, ¼, ¼). The steepest slope is the field along c at which the band's own path would run downhill throughout. Nothing is relaxed in a field, so it only estimates the intrinsic coercive field. Real films switch by nuclei and moving walls, at lower fields. The free path holds no atoms, and its barrier depends on the cell's size. It was searched with PET-MAD, on which its way between the saddles rests. The other methods have only the saddle that is highest in the main one.", "known_errors": ["The checks against measurements give mean differences, for r²SCAN+rVV10 unless another method is named. Our marks were set beforehand. A value's is in brackets, and changes between compositions or stresses have to be within 50% of their size, with 80% going the right way.", "The polarisation, against the remanent one of AlScN, AlBN, AlYN, AlGdN, GaScN and ZnMgO films: 7% off on 15 values (mark 10%); the changes are 37% off; 6 of 6 go the right way. This met our marks.", "The steepest slope of a uniform reversal's energy against its polarisation, in stress-free cells, against alloy films' coercive fields: 4.0 times as large on 9 values (mark 50%). This missed our marks. In clamped AlScN it's 6 times. Films switch by nuclei and moving walls.", "That slope's relative changes, against those of coercive fields: the changes are 39% off; 12 of 14 go the right way. This met our marks.", "Barriers have no measured values. Other dopants weren't checked, nor the effects of vacancies.", "VASP's r²SCAN+rVV10 differs by 1% on 6 barriers (of 228 meV per formula unit on average).", "In undoped crystals, on 24 barriers (of 409 meV per formula unit on average), the differences from the RPA are 3% for r²SCAN+rVV10, 4% for r²SCAN, 8% for PBEsol, 4% for LDA and 2% for HSE06.", "The free path is searched twice, the second time harder, and the lower sound one is kept. ", "Our DFT code warns that the Berry phases' mesh is coarse, but 2×2×4 k-points changed 7 polarisations by 0.2% at most.", "Another quasi-random arrangement of the dopants changed 12 uniform barriers by 4% on average, and 19 meV per formula unit at most."], "starting_state": {"r²SCAN+rVV10": {"a_A": 3.315, "c_A": 5.339, "c_over_a": 1.61, "mean_u": 0.38, "least_and_most_buckling_of_a_column_A": [0.51, 0.8], "volume_per_cation_site_A3": 25.41, "by_element": {"Al": {"coordination": 4.0, "bond_A": 1.915, "bader_charge_e": 2.49}, "In": {"coordination": 4.0, "bond_A": 2.137, "bader_charge_e": 1.55}, "N": {"coordination": 3.6, "bond_A": 1.992, "bader_charge_e": -2.02}}}, "gap_eV": {"r²SCAN+rVV10": 1.7, "HSE06": 2.46}}, "uniform_reversal": {"by the layered hexagonal structure": {"motion": "Each buckled layer flattens, and buckles the other way.", "barrier_meV_per_formula_unit": {"r²SCAN+rVV10": 335.5, "r²SCAN": 344.9, "PBEsol": 313.9, "LDA": 322.7, "HSE06": 345.1}, "polarisation_uC_per_cm2": {"r²SCAN+rVV10": 120.1, "r²SCAN": 119.7, "PBEsol": 120.2, "LDA": 122.5}, "steepest_slope_as_a_field_there_and_back_MV_per_cm": {"r²SCAN+rVV10": [33.9, 33.9], "r²SCAN": [34.7, 34.9], "PBEsol": [31.9, 32.0], "LDA": [33.1, 33.2]}, "reversed_state's_energy_meV_per_formula_unit": {"r²SCAN+rVV10": 1.3, "r²SCAN": 1.4, "PBEsol": 1.0, "LDA": 1.0}, "r²SCAN+rVV10": {"anions'_mean_travel_against_the_cations_A": 1.281, "effective_charge_of_an_anion_over_that_travel_e": -2.97, "images": {"charge_switched_uC_per_cm2": [0.0, 7.1, 17.1, 31.7, 53.2, 83.0, 119.8, 157.6, 187.8, 208.7, 223.0, 233.0, 240.2], "energy_meV_per_formula_unit": [0.0, 19.5, 71.5, 146.7, 233.0, 306.6, 336.0, 305.6, 230.9, 147.1, 73.0, 21.1, 1.3], "largest_force_left_eV_per_A": 0.04}}, "top": {"r²SCAN+rVV10": {"a_A": 3.501, "c_A": 4.612, "c_over_a": 1.317, "mean_u": 0.4998, "least_and_most_buckling_of_a_column_A": [0.0, 0.01], "volume_per_cation_site_A3": 24.47, "by_element": {"Al": {"coordination": 4.0, "bond_A": 1.96, "bader_charge_e": 2.5}, "In": {"coordination": 4.4, "bond_A": 2.172, "bader_charge_e": 1.62}, "N": {"coordination": 3.9, "bond_A": 2.043, "bader_charge_e": -2.06}}}, "gap_eV": {"r²SCAN+rVV10": 1.41, "HSE06": 2.14}}}}, "lowest_free_path_found": {"search": "PET-MAD relaxed 10 paths, towards 1 reversed state. The one that was kept, by its r²SCAN+rVV10 top, began as the route by the layered hexagonal structure, taken by single columns. It has 21 high summits in PET-MAD, of which r²SCAN+rVV10 refined 1.", "barrier_meV_per_formula_unit": {"r²SCAN+rVV10": 95.4, "r²SCAN": 90.6, "PBEsol": 90.8, "LDA": 95.7, "HSE06": 89.0}, "r²SCAN+rVV10": {"barrier_eV_per_cell": 4.58, "barrier_over_the_lowest_uniform_one": 0.28, "columns_at_the_top": {"under a fifth of the way": 17, "on their way": 1, "over four fifths of the way": 6}}, "top": {"r²SCAN+rVV10": {"a_A": 3.323, "c_A": 5.417, "c_over_a": 1.63, "mean_u": 0.4456, "least_and_most_buckling_of_a_column_A": [-0.79, 0.82], "volume_per_cation_site_A3": 25.91, "by_element": {"Al": {"coordination": 3.9, "bond_A": 1.911, "bader_charge_e": 2.49}, "In": {"coordination": 4.0, "bond_A": 2.136, "bader_charge_e": 1.56}, "N": {"coordination": 3.6, "bond_A": 1.989, "bader_charge_e": -2.02}}}, "gap_eV": {"r²SCAN+rVV10": 1.18, "HSE06": 1.93}}}, "changes": {"from": "AlN, stress-free", "the barrier to uniform reversal by the layered hexagonal structure, in meV per formula unit": {"r²SCAN+rVV10": 109.3, "r²SCAN": 110.1, "PBEsol": 119.4, "LDA": 128.6, "HSE06": 121.5, "methods_agree_on_the_sign": "yes"}, "the barrier on the lowest free path found, in meV per formula unit": {"r²SCAN+rVV10": 0.4, "r²SCAN": -0.8, "PBEsol": -1.7, "LDA": -0.3, "HSE06": -3.0, "methods_agree_on_the_sign": "too close to tell"}, "the polarisation that reverses by the layered hexagonal structure, in μC/cm²": {"r²SCAN+rVV10": -14.9, "r²SCAN": -15.0, "PBEsol": -13.6, "LDA": -13.5, "methods_agree_on_the_sign": "yes"}}, "r²SCAN+rVV10_structure_at_the_top_by_the_layered_hexagonal_structure": {"cell_A": [[10.502, 0.0, 0.0], [0.0, 12.126, 0.0], [0.0, 0.0, 9.223]], "fractional_positions": {"Al": "0.9942 0.0117 0.9668; 0.1566 0.2449 0.9561; 0.9896 0.0081 0.4755; 0.1581 0.2494 0.4826; 0.9933 0.1718 0.7106; 0.1521 0.4105 0.7116; 0.9943 0.6656 0.2383; 0.9908 0.4946 0.4794; 0.9915 0.6563 0.7048; 0.3364 0.1751 0.2283; 0.5056 0.4135 0.2277; 0.5077 0.2516 0.4716; 0.5086 0.9241 0.2336; 0.5108 0.9205 0.7078; 0.8360 0.2508 0.9474; 0.6741 0.0028 0.4725; 0.8336 0.2512 0.4858; 0.6734 0.1658 0.7066; 0.8325 0.4144 0.7095; 0.6716 0.4955 0.9555; 0.8346 0.9139 0.2373; 0.6745 0.4962 0.4817; 0.8352 0.7454 0.4738; 0.6772 0.6628 0.7115", "In": "0.9993 0.1672 0.2243; 0.1611 0.4102 0.2249; 0.9913 0.4916 0.9640; 0.1560 0.7543 0.9707; 0.1626 0.9246 0.2234; 0.1551 0.7519 0.4719; 0.1614 0.9221 0.7193; 0.3357 0.0067 0.9726; 0.5060 0.2511 0.9682; 0.3369 0.0105 0.4700; 0.3331 0.1725 0.7159; 0.5068 0.4162 0.7152; 0.3301 0.4889 0.9692; 0.5086 0.7504 0.9667; 0.3341 0.6658 0.2215; 0.3310 0.4864 0.4711; 0.5119 0.7519 0.4724; 0.3323 0.6657 0.7193; 0.6765 0.0033 0.9692; 0.6668 0.1638 0.2262; 0.8280 0.4190 0.2237; 0.8351 0.7510 0.9704; 0.6716 0.6657 0.2242; 0.8325 0.9135 0.7125", "N": "0.9814 0.9979 0.2314; 0.1770 0.2390 0.2275; 0.9944 0.1697 0.4824; 0.1441 0.4065 0.4808; 0.9933 0.0177 0.7111; 0.1488 0.2524 0.7112; 0.9956 0.1699 0.9533; 0.1576 0.3973 0.9555; 0.9970 0.5115 0.2383; 0.1499 0.7445 0.2247; 0.9839 0.6540 0.4754; 0.1503 0.9320 0.4697; 0.9948 0.4959 0.7057; 0.1442 0.7434 0.7176; 0.9960 0.6585 0.9679; 0.1493 0.9332 0.9728; 0.3539 0.0140 0.2243; 0.4917 0.2555 0.2344; 0.3327 0.1908 0.4688; 0.5204 0.4098 0.4657; 0.3496 0.9923 0.7182; 0.5179 0.2424 0.7040; 0.3192 0.1816 0.9752; 0.5170 0.4237 0.9769; 0.3461 0.4878 0.2224; 0.5026 0.7678 0.2219; 0.3342 0.6651 0.4737; 0.5164 0.9276 0.4710; 0.3154 0.4844 0.7175; 0.5236 0.7583 0.7171; 0.3312 0.6660 0.9669; 0.5060 0.9213 0.9700; 0.6728 0.9874 0.2375; 0.8327 0.2522 0.2208; 0.6735 0.1668 0.4794; 0.8314 0.4117 0.4862; 0.6604 0.0080 0.7039; 0.8332 0.2509 0.7113; 0.6841 0.1738 0.9517; 0.8173 0.4053 0.9470; 0.6536 0.4956 0.2266; 0.8469 0.7561 0.2402; 0.6841 0.6552 0.4798; 0.8340 0.9150 0.4676; 0.6814 0.5054 0.7105; 0.8360 0.7372 0.7040; 0.6734 0.6492 0.9553; 0.8511 0.9225 0.9828"}}, "run_times": ["one route's r²SCAN+rVV10 relaxations and elastic bands in our DFT code, with starts and steps from PET-MAD (96 atoms): 710 s on 4 vCPUs (AMD EPYC).", "a search for paths with PET-MAD, and its r²SCAN+rVV10 saddles in our DFT code (96 atoms): 2,460 s on 8 vCPUs (AMD EPYC).", "a search for paths with PET-MAD, and its r²SCAN+rVV10 saddles in our DFT code (96 atoms): 4,011 s on 16 vCPUs (AMD EPYC).", "r²SCAN+rVV10 single points in our DFT code, with a search for lower electronic states and Bader charges (96 atoms): 304 s on 16 vCPUs (AMD EPYC).", "the phases, bands and saddle relaxed again in r²SCAN, in our DFT code, with steps from PET-MAD (96 atoms): 651 s on 8 vCPUs (AMD EPYC).", "r²SCAN single points in our DFT code, with a search for lower electronic states (96 atoms): 79 s on 16 vCPUs (AMD EPYC).", "the phases, bands and saddle relaxed again in PBEsol, in our DFT code, with steps from PET-MAD (96 atoms): 473 s on 8 vCPUs (AMD EPYC).", "PBEsol single points in our DFT code, with a search for lower electronic states (96 atoms): 60 s on 16 vCPUs (AMD EPYC).", "the phases, bands and saddle relaxed again in LDA, in our DFT code, with steps from PET-MAD (96 atoms): 462 s on 8 vCPUs (AMD EPYC).", "LDA single points in our DFT code, with a search for lower electronic states (96 atoms): 58 s on 16 vCPUs (AMD EPYC).", "HSE06 single points in our DFT code, with a search for lower electronic states (96 atoms): 90 s on one H200.", "r²SCAN+rVV10 single points in our DFT code, with a search for lower electronic states and Berry phases (96 atoms): 140 s on 8 vCPUs (AMD EPYC).", "r²SCAN single points in our DFT code, with a search for lower electronic states and Berry phases (96 atoms): 125 s on 16 vCPUs (AMD EPYC).", "PBEsol single points in our DFT code, with a search for lower electronic states and Berry phases (96 atoms): 82 s on 16 vCPUs (AMD EPYC).", "LDA single points in our DFT code, with a search for lower electronic states and Berry phases (96 atoms): 74 s on 16 vCPUs (AMD EPYC)."]}